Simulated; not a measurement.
{"fragment": "Rh(CF3C(O)CC(CF3)O)", "formula": "RhC5O2F6", "face": "Rh(111)", "about": "Part of a network of reactions for the thermal atomic layer deposition of Rh on itself. The slab was cut from the crystal at rev-vdW-DF2's lattice (a = 3.811 Å), and is 6.6 Å thick, with its lowest 50% of atoms held. In rev-vdW-DF2's tests of this slab with Cl, CO and an adatom, a finer k-mesh than the energies' moved an energy of adsorption by up to 0.01 eV (0.6%), a wider cell (where the site was the same) by 0.04 eV (2.1%), and more held layers by 0.06 eV (3.0%), where the percentages are of those energies' mean size. The clean slab has no moment in rev-vdW-DF2, but r²SCAN+rVV10 has a magnetic state that is 3 meV an atom lower, which isn't used.", "method": "Plane-wave PAW DFT. rev-vdW-DF2 made the structures and vibrations, from starts that learned potentials proposed, and r²SCAN+rVV10, optB88-vdW and RPBE are single points on those structures. optB88-vdW is close kin to rev-vdW-DF2, so their agreement shows little, and RPBE has no dispersion, so it binds large fragments too weakly. A star marks what is adsorbed. Each fragment is alone in its cell on a clean face, where a film that grows is crowded and rough. Energies are electronic, with no zero-point energy unless they say so. The slab is Rh100, with its lowest 50 atoms held, in a cell of 1.57 nm² by 25 Å, with a dipole correction. Its k-mesh is 2×2 shifted for structures and 3×3 for energies, which are extrapolated from a Gaussian smearing of 0.2 eV. Each energy had a search for lower electronic states. rev-vdW-DF2's also tested for a magnet, and the other methods have spin only where it found one. Free molecules and solids were relaxed in rev-vdW-DF2 too, in cells and meshes of their own, and each method has one cutoff for them and the slab. Atoms count as bonded within 1.22 times the sum of their covalent radii plus 0.1 Å, and hollows of different stacking aren't told apart. Wavenumbers are with the slab held still, so by the reduced mass the stretch of a bond to one of its atoms is too low, by up to about half where that atom is much the lighter.", "search": "The learned potential PET-MAD relaxed 112 starts, which were made by docking it at random sites. It then tried 96 changes to the lowest. Another learned potential relaxed 144 more starts. DFT relaxed 5 of the proposed structures. Its state came from none of those searches' starts, but from a second search or a saddle's descent.", "known_errors": ["Against 9 binding energies of H, O and small molecules on Ru, Rh and Ir, derived from measurements, the mean absolute error was 0.33 eV (29% of the mean size) in rev-vdW-DF2, 0.49 (43%) in r²SCAN+rVV10, 0.33 (29%) in optB88-vdW and 0.29 (25%) in RPBE. In rev-vdW-DF2, all of them were too strong. RPBE's error is mostly that of NH₃ and two alkanes, which it binds too weakly or not at all. In rev-vdW-DF2, 7 differences between them of over 0.2 eV (0.61 on average) were 25% off, and 100% had the right sign. So rev-vdW-DF2 missed our pass mark (0.2 eV and 25%, with differences under 50% off and 85% right in sign). Trends between faces are barely tested. No measured case had a halogen, a precursor or a large ligand, or was on Mo or a compound.", "In all 26 whole reactions that were checked against tabulated enthalpies (of metal halides, carbonyls and RuO₄), all four methods put the way from the gaseous precursor to the film too far uphill, by a mean 1.6 to 1.9 eV a molecule (47% to 57% of the mean size). Their spread doesn't show this error, and how it's shared among the steps is unknown.", "A random 75 early fragments were searched again, about three times as hard and from another seed. In rev-vdW-DF2 that found a state over 0.1 eV lower (3% of a mean formation energy) in 6 of them, by at most 0.8 eV. The larger ones among them had had about 50 to 65 starts on PET-MAD, where later ones have 112."], "first_starts_that_became_something_else_on_PET-MAD": {"Rh* + CF3C(O)CC(CF3)O*": 3, "Rh(CF2C(O)CC(CF3)O)* + F*": 2, "Rh(CF2C(O)CC(CF3)O)F*": 1}, "formation_energy_eV": {"reaction": "Rh(solid) + 2 H2O(g) + 5 CH4(g) + 6 HF(g) → Rh(CF3C(O)CC(CF3)O)* + 15 H2(g)", "rev-vdW-DF2": 10.19, "r²SCAN+rVV10": 10.55, "optB88-vdW": 9.84, "RPBE": 13.45, "range": "3.61 eV, 33% of their mean size (0.71 eV without RPBE)", "signs": "agree"}, "in_rev-vdW-DF2": {"bonded": "Rh to 4 Rh; C to 1 Rh (×2); C to 3 Rh; O to 1 Rh", "bonds_to_the_slab_Å": {"Rh1–Rh(s)": [2.4, 2.44, 2.75, 3.0], "C3–Rh(s)": [2.15], "C4–Rh(s)": [2.05, 2.15, 2.52], "C5–Rh(s)": [2.29], "O6–Rh(s)": [2.02]}, "own_bonds_Å": {"Rh1–O2": 1.93, "O2–C3": 1.36, "C3–C4": 1.49, "C4–C5": 1.45, "C5–O6": 1.31, "C5–C7": 1.55, "C7–F8": 1.35, "C7–F9": 1.35, "C7–F10": 1.35, "C3–C11": 1.54, "C11–F12": 1.35, "C11–F13": 1.37, "C11–F14": 1.35}, "bader_charge_e": -0.8, "bader_charges_e": {"Rh1": 0.35, "O2": -0.93, "C3": 0.55, "C4": -0.21, "C5": 0.66, "O6": -0.98, "C7": 1.77, "F8": -0.64, "F9": -0.62, "F10": -0.61, "C11": 1.74, "F12": -0.63, "F13": -0.64, "F14": -0.61}, "work_function_eV": {"clean": 5.42, "with_it": 5.76}, "d_band_centre_of_the_bonded_atoms_when_clean_eV": -1.77, "largest_move_of_a_slab_atom_Å": 0.26, "wavenumbers_cm-1": "34 50 56 59 65 82 106 113 127 158 166 186 203 225 270 280 307 374 399 439 458 497 508 527 559 581 615 633 676 713 753 798 981 1050 1056 1080 1099 1108 1125 1178 1211 1262", "poses_and_their_eV_above_it_on_the_structures_mesh": [["Rh to 4 Rh; C to 1 Rh (×2); C to 3 Rh; O to 1 Rh", 0.0], ["Rh to 4 Rh; C to 1 Rh; C to 2 Rh; O to 1 Rh", 0.07], ["Rh to 3 Rh; C to 1 Rh; C to 2 Rh; O to 1 Rh", 0.18], ["Rh to 3 Rh; C to 1 Rh; C to 2 Rh; O to 1 Rh", 0.23], ["Rh to 3 Rh; C to 1 Rh (×2); C to 3 Rh; O to 1 Rh", 0.24]], "structure_Å": "Rh1 0.00 0.00 1.90; O2 -0.49 1.52 2.97; C3 -0.40 2.68 2.28; C4 -1.62 3.31 1.70; C5 -2.98 3.22 2.19; O6 -3.84 4.20 2.01; C7 -3.42 2.28 3.34; F8 -3.18 0.97 3.10; F9 -4.75 2.40 3.56; F10 -2.78 2.62 4.49; C11 0.56 3.58 3.08; F12 1.76 2.98 3.24; F13 0.80 4.81 2.53; F14 0.05 3.81 4.31; Rh(s) 0.06 -2.38 0.07; Rh(s) -1.41 -0.15 -0.03; Rh(s) 0.11 2.20 0.25; Rh(s) 1.52 -0.13 -0.01; Rh(s) -2.65 2.23 0.15; Rh(s) -1.28 4.56 0.11; Rh(s) -4.01 4.59 0.04"}, "run_times": ["a search for a fragment's poses with the learned potential PET-MAD (114 atoms): 1,962 s on 16 vCPUs (Intel Xeon).", "relaxations with a learned potential, and not DFT (114 atoms): 41 s on one shared H100.", "rev-vdW-DF2 relaxation of a slab, 6 runs (100 to 114 atoms): 59 to 570 s each on 16 vCPUs (AMD EPYC, Intel Xeon).", "rev-vdW-DF2 single point on a slab, with a search for lower electronic states, 4 runs (100 to 114 atoms): 37 to 1,986 s each on 16 vCPUs (AMD EPYC, Intel Xeon).", "r²SCAN+rVV10 single point on a slab, with a search for lower electronic states, 2 runs (100 to 114 atoms): 352 to 878 s each on 16 vCPUs (AMD EPYC, Intel Xeon).", "optB88-vdW single point on a slab, with a search for lower electronic states, 2 runs (100 to 114 atoms): 75 to 157 s each on 16 vCPUs (AMD EPYC).", "RPBE single point on a slab, with a search for lower electronic states, 2 runs (100 to 114 atoms): 57 to 125 s each on 16 vCPUs (AMD EPYC, Intel Xeon).", "rev-vdW-DF2 force constants of an adsorbate by finite differences in the DFT code, 3 runs (114 atoms): 838 to 1,579 s each on 16 vCPUs (AMD EPYC)."]}